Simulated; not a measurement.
{"formula": "Ba2ZnO3", "space_group": "C2/c", "property": "orbital make-up of the electronic states", "method": {"name": "r²SCAN, with Löwdin's projections of the states", "program": "our DFT code", "known_error": "In our tests on 61 crystals, our DFT code and VASP agreed within 0.05 eV on a centre and 1 point on a share nine times in ten, but another choice of orbitals often changes a share by 10 to 60% of itself, and typically moves a centre by 0.1 eV, or by 0.3 for an early metal's d and 0.7 for a metal's p."}, "notes": ["Our DFT code projects the states on free atoms' orbitals, made orthogonal by Löwdin's method, and our own script averages over energy, so counts and shares are approximate.", "A shell's centre is the mean energy of the middle 80% of its filled states, over all its element's atoms, and its marks are the means around their 10% and 90% points. Its count includes its share of the bonds, so a formally empty shell has one too.", "What a shell has below the lowest energy that is counted, as in the 2s bands of N, O and F, is left out, so its count can be short.", "In our tests against measurement (in arXiv:1505.05245 and arXiv:2007.11150), r²SCAN put the d states of Zn and Cd 1.6 to 3.2 eV too high.", "Energies are from the valence-band top, and states are counted down to −12 eV, or −17 for Ba 5p and Zn 3d. A shell may have gaps between its marks, so its centre is a mean and needn't be a level. Weight in a distant band can pull a mark far out, and the centre too.", "The shares of the highest filled and the lowest empty state are means over any states that are degenerate with them. Those within 0.3 eV can differ, since a flatter band nearby can outweigh that state.", "The empty d shell of Ba is projected on for the shares, and not for the counts.", "The d shell of Ba is wide enough to take in part of the neighbours' states, so its weight in the filled states can be too high.", "These states are calculated without spin–orbit coupling, which would split Ba 5p.", "The remaining notes are on the crystal's structure and ground state.", "The gap in r²SCAN is typically 20 to 30% too narrow, by our tests."], "caution": "Some of these results are doubtful; see the notes after them.", "values": {"filled_shells": {"Ba 5p": {"electrons_per_atom": 5.9, "centre_eV": -11.1, "lower_mark_eV": -11.7, "upper_mark_eV": -10.3}, "Zn 3d": {"electrons_per_atom": 9.9, "centre_eV": -4.76, "lower_mark_eV": -5.3, "upper_mark_eV": -2.7}, "O 2p": {"electrons_per_atom": 5.4, "centre_eV": -1.47, "lower_mark_eV": -4.2, "upper_mark_eV": -0.4}}, "shares_within_0.3_eV_of_the_valence_band_top_percent": {"O 2p": 81, "Zn 3d": 12, "Ba 5d": 3, "the rest": 4}, "shares_within_0.3_eV_of_the_conduction_band_bottom_percent": {"Ba 5d": 21, "O 2p": 9, "the rest": 70}, "shares_of_the_highest_filled_state_percent": {"O 2p": 82, "Zn 3d": 13, "Ba 5d": 1, "the rest": 3}, "shares_of_the_lowest_empty_state_percent": {"O 2p": 6, "Ba 5d": 6, "the rest": 88}}, "structure": {"cell": {"a": 5.85, "b": 11.374, "c": 12.583, "beta": 93.3}, "sites": [["Ba", "8f", 0.2336, 0.2051, 0.3474], ["Ba", "8f", 0.2409, 0.1037, 0.925], ["Zn", "8f", 0.2294, 0.4983, 0.8362], ["O", "4e", 0, 0.0031, 0.25], ["O", "4e", 0, 0.4063, 0.25], ["O", "8f", 0.1817, 0.3297, 0.8669], ["O", "8f", 0.2271, 0.0985, 0.5352]], "relaxed_in": "r²SCAN", "starting_structure": "a measured one from the Crystallography Open Database"}, "ground_state": {"method": "r²SCAN", "program": "our DFT code", "energy_above_hull_meV_per_atom": 0, "magnetic_order": "none"}, "notes_on_the_results": {"notes": ["The highest energy at which Ba 5p holds most of the states is −10.55 eV, and the next band begins 5.05 eV above that.", "The rest of the states lies in shells that aren't named, such as most elements' outer s, or in no orbital, as between the atoms. At the conduction-band bottom it is so large that the named shells are a poor description. Most metals' empty p shells aren't projected on, so their neighbours' counts and shares take in part of that weight."]}, "run_times": {"this_property": ["Our DFT code, r²SCAN single point with density of states, 2 runs (24 atoms, 75 k-points, 605-point k-mesh for the density of states): 1.7 to 1.9 min each on 16 vCPUs (AMD EPYC).", "Of these, the runs added for the analysis of the shells used 28 vCPU-minutes.", "Of these, the runs added for the analysis of the band edges used 30 vCPU-minutes."]}}